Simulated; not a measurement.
{"formula": "LaRuSi2", "space_group": "P2_1/m", "property": "barrier to an atom's migration", "of": {"atom": "Si", "mechanism": "interstitial", "path": "the easiest that leads in all three directions"}, "method": {"name": "r²SCAN in a supercell, on paths from nudged elastic bands in the learned potential PET-MAD", "program": "The DFT code, with UPET 0.3.1 and ASE 3.30 for the paths", "known_error": ""}, "notes": ["The barrier is the least energy, above the lowest form of one isolated interstitial, at which the hops that were found join into one network in three directions. The energy to make the interstitial, its binding to other defects, and zero-point motion are left out.", "The supercell has 48 atoms and repeats every 8.6 Å, with the crystal's lattice held. The interstitial is neutral, since the crystal is a metal.", "The potential's own figures, the hops' lengths and the size corrections come from structures that the learned potential PET-MAD relaxed and DFT didn't. The potential was trained on r²SCAN.", "Each energy has its own size correction, for the strain between the defect and its periodic copies, which the potential finds in a cell of 288 atoms.", "An element's sites are numbered in the order in which the structure lists them.", "The search follows a limited number of forms and hops, and can miss a lower path.", "Fixed settings of the search for hops, unless a run says otherwise: BFGS relaxes the defect's forms to 0.015 eV/Å or for 150 steps, whichever comes first. Each hop is first relaxed halfway along, in up to 5 of the roomiest ways past the atoms in between. Only hops that may bear on a barrier, and a few more, get a band, by one of those ways. Another way gets one only if its middle lies below that band's top, so a lower way can be missed. A band starts with 5 to 9 images between its ends, and has springs of 1 eV/Å² and the improved tangent. FIRE moves it to 0.3 eV/Å or for 25 steps, and then, with its top image climbing and looser limits for the others, to 0.04 eV/Å or for 80 steps. A band that passes a resting place is split there. A top image that hasn't settled is then moved on its own, by BFGS. A hop is given up if its ends relax to other places, if over 0.12 eV/Å is left on its top image, or if an atom jumps over 2.2 Å between images. In a larger cell BFGS relaxes each form and saddle to 0.01 eV/Å or for 110 steps, with a saddle kept from moving along its unstable mode, or along its band if none is found. It counts as lost there if its fastest atom's distance to one of its 4 nearest neighbours changes by over 0.3 Å. Any band still running 120 minutes into the search is stopped, and so is any relaxation at 180 minutes.", "Fixed settings of the denser bands in PET-MAD: up to 12 hops that still have no saddle, and may decide the easiest path or the barrier that was asked for, get such bands from two starts, and keep the lower. Those have 7 to 35 images between their ends, whatever number the run has set, and springs of 5 eV/Å². FIRE moves them whole for up to 250 steps, and only then do their top images climb, by BFGS. They are given up 220 minutes into the search, and in this potential the search's other two limits on time are 180 minutes longer than usual.", "Fixed settings of DFT's correction of a hop: it takes up to 10 quasi-Newton steps, which start from the potential's force constants and move no atom over 0.2 Å. They end once the next is predicted to change the energy by under 0.02 eV, or 0.06 after the last that is allowed, and that change is added. A saddle whose first forces reach 0.15 eV/Å (rms) is also tested by a step off it, if any step is left."], "structure": {"cell": {"a": 4.54, "b": 4.121, "c": 8.388, "beta": 102.69}, "sites": [["La", "2e", 0.0927, 0.25, 0.2017], ["Ru", "2e", 0.38, 0.25, 0.6106], ["Si", "2e", 0.4616, 0.25, 0.9077], ["Si", "2e", 0.8293, 0.25, 0.5062]], "relaxed_in": "r²SCAN", "starting_structure": "a calculated one from the Materials Project"}, "values": {"barrier_in_all_three_directions_eV": 1.61, "hops_calculated_in_DFT": [{"between": "form C and form C", "atoms_move_by_Å": [1.96, 1.02, 1.02], "saddle_above_the_lowest_form_eV": 1.28}, {"between": "form B and form C", "atoms_move_by_Å": [2.19, 1.02], "saddle_above_the_lowest_form_eV": 1.28}, {"between": "form B and form B", "atoms_move_by_Å": [2.56, 2.37], "saddle_above_the_lowest_form_eV": 1.46}, {"between": "form B and form C", "atoms_move_by_Å": [2.38, 1.13], "saddle_above_the_lowest_form_eV": 1.48}, {"between": "form A and form B", "atoms_move_by_Å": [2.33, 2.23], "saddle_above_the_lowest_form_eV": 1.61}], "neighbours_of_the_atom_that_moves_farthest": {"at_the_limiting_saddle": "2 Si at 2.31 to 2.55 Å and 2 Ru at 2.32 to 2.46 Å", "nearest_other_atom_there": "La at 2.58 Å", "nearest_Si_when_it_is_on_its_lattice_site": "2 at 2.59 Å"}, "size_correction_in_the_barrier_eV": -0.07, "by_the_learned_potential_alone": {"barrier_in_all_three_directions_eV": 1.41, "energies_along_the_limiting_hop_without_size_correction_eV": [0.0, 0.47, 0.91, 1.48, 1.27, 0.86, 0.77], "limiting_hop_bows_by_Å": 0.5}}, "ground_state": {"method": "r²SCAN", "program": "dft", "energy_above_hull_meV_per_atom": 0, "magnetic_order": "none"}, "notes_on_the_results": {"notes": ["As the potential relaxes it, without DFT, the interstitial can rest in several forms. Form A is at (0.59, 0.25, 0.24), with 2 Ru at 2.34 Å, 4 Si at 2.43 to 2.66 Å and 2 La at 2.69 to 2.74 Å. Form B, which is 0.63 eV higher, is at (0.06, 0.75, 0.21), with 3 Si at 2.41 to 2.58 Å, 2 Ru at 2.55 to 2.65 Å and 2 La at 2.65 Å. Form C, which is 0.65 eV higher, is a pair of Si atoms 2.15 Å apart, in place of one on a site of Si1.", "The path also needs 1 other kind of hop, with a lower saddle, which this calculation left to the potential.", "On the potential's interstitial and saddle, r²SCAN found forces of 0.16 eV/Å (rms). Relaxing them in r²SCAN moved atoms by up to 0.15 Å. That took 1 step for the interstitial and 2 steps for the saddle.", "Of 40 candidate hops, the potential has a finished band for 21. The search dropped 18 of the 40 beforehand, for lying over about 5 eV halfway or for sliding to another resting place. With no correction for the cell's size, it has the limiting hop's top at 1.48 eV. The lowest hops that this calculation left to the potential are one from form C to form C, in which the interstitial only turns in place, 2 atoms moving by 0.84 and 0.84 Å, with its top at 0.81 eV; one from form A to form C, in which 2 atoms move together, by 1.58 and 1.02 Å, at 0.96 eV; one from form A to form C, in which 2 atoms move together, by 1.70 and 1.13 Å, at 0.97 eV. Those with no finished band include one from form B to form B, of 3.99 Å, whose roughly relaxed middle lies at 2.59 eV.", "No barrier is given for the easiest path, since DFT didn't settle the saddle in 10 steps from the learned potential's structure.", "In the supercell the potential has 0.96 eV for the saddle that limits its own easiest path, and on the same structures, with no atom moved, a second potential, PET-OMat, has 1.03 eV."]}, "run_times": {"this_property": ["The learned potential PET-MAD, relaxations and nudged elastic bands for an interstitial's hops, then single points of the smaller cell in PET-OMat (49 atoms, at least 21 paths, minima and saddles relaxed again with 289 atoms): 61 min on 16 vCPUs (Intel Xeon).", "The learned potential PET-MAD, finite-difference Hessian to precondition DFT's steps, 6 runs (49 atoms): 25 to 31 s each on 4 vCPUs (Intel Xeon), summing to 2.9 min.", "r²SCAN single point, 30 runs (49 atoms, 60 k-points): 25 s to 2.5 min each on 16 vCPUs, summing to 30 min.", "Together these used 24 vCPU-hours."]}}